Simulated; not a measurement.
{"formula": "VNi7As2", "space_group": "I4/mmm", "property": "Bader charges", "method": {"name": "r²SCAN, with Bader's analysis of the density", "program": "our DFT code", "known_error": "In our tests on over 100 crystals, our DFT code's and VASP's mean charges of an element differed by 0.01 e in the median, and by about 0.3 e at most, in perchlorates, where our DFT code's match a calculation with all the electrons."}, "notes": ["Sites are numbered by element in the order of the structure's list, and are given only where an element's atoms differ by 0.05 e or more.", "A Bader charge is not an oxidation state: in a salt it's usually smaller, and in an alloy it also counts how the atoms share the space.", "Our own script averages the atoms' charges, and gives any maximum of the density on a bond between two like atoms of a non-metal or metalloid to those atoms.", "Electrons between the atoms, as in an electride, count as an atom's unless the density has a maximum there.", "The remaining notes are on the crystal's structure and ground state.", "r²SCAN can give a metal moments that are too large, or that the real one lacks, and can choose the wrong order."], "caution": "The crystal's structure or ground state is in some doubt; see the notes after the results.", "structure": {"cell": {"a": 3.58, "c": 19.198}, "sites": [["V", "2a", 0, 0, 0], ["Ni", "2b", 0, 0, 0.5], ["Ni", "4d", 0, 0.5, 0.25], ["Ni", "8g", 0, 0.5, 0.0903], ["As", "4e", 0, 0, 0.3293]], "relaxed_in": "r²SCAN", "starting_structure": "a calculated one from the Alexandria database"}, "values": {"mean_charges_e": {"V": 1.16, "Ni": -0.1, "As": -0.24}, "charges_of_unlike_sites_e": {"Ni1": -0.34, "Ni2": 0.12, "Ni3": -0.15}, "mean_basin_volumes_Å3": {"V": 9.3, "Ni": 11.8, "As": 15.6}}, "ground_state": {"method": "r²SCAN", "program": "our DFT code", "energy_above_hull_meV_per_atom": 49, "magnetic_order": "antiferromagnetic", "kind_of_order_is_decided_in_this_method": false}, "notes_on_the_results": {"notes": ["The remaining notes are on the crystal's structure and ground state.", "The magnetic order is undecided, since the lowest states are too close to rank with confidence."]}, "run_times": {"this_property": ["Our DFT code, r²SCAN single point with Bader charges (20 atoms, 392 k-points, spin-polarised): 1.9 min on 16 vCPUs (AMD EPYC)."]}}